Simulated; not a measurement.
{"formula": "RuPdAl2", "space_group": "P4/mmm", "property": "Mössbauer parameters", "of": {"nucleus": "99Ru"}, "method": {"name": "r²SCAN", "program": "dft", "known_error": "In our tests its isomer shifts missed 11 measured ones by 0.06 mm/s on average, of a range of 1.9."}, "notes": ["The parameters are for atoms at rest. Velocities are for the γ ray of 89.4 keV. The coupling is eQVzz, for the excited level's tabulated quadrupole moment Q of +231 mb (Stone, IAEA, INDC(NDS)-0833, 2021).", "The isomer shift is against Ru metal, from the density at the nucleus by a straight line that is fitted to the measured shifts of 11 sites. Four of those are complex ions, which we calculated in salts of our own choice. We haven't compared this nucleus's calculated couplings with measured ones."], "structure": {"cell": {"a": 4.198, "c": 3.073}, "sites": [["Ru", "1a", 0, 0, 0], ["Pd", "1c", 0.5, 0.5, 0], ["Al", "2e", 0, 0.5, 0.5]], "relaxed_in": "r²SCAN", "starting_structure": "a calculated one from the Alexandria database"}, "values": {"sites": {"Ru": {"isomer_shift_mm_per_s": -0.53, "quadrupole_coupling_mm_per_s": 0.0, "Vzz_1e21_V_per_m2": 0.011, "asymmetry": 0, "Vzz_axis": "along c"}}}, "ground_state": {"method": "r²SCAN", "program": "dft", "energy_above_hull_meV_per_atom": 0, "magnetic_order": "none"}, "notes_on_the_results": {"notes": ["By Löwdin's projections, Ru's d orbitals hold 7.69 electrons, and dxy + dx²−y² − (dxz + dyz)/2 − dz² is +0.13, with z along the axis of Vzz. These counts move charge from anions to cations, so they compare only between sites with like neighbours, and to about 0.03 electron. A positive imbalance makes Vzz more positive, but uneven p orbitals, which aren't counted, often outweigh it."]}, "run_times": {"this_property": ["r²SCAN single point with electric field gradients (4 atoms, 18,050 k-points): 17 s on 16 vCPUs (Intel Xeon).", "r²SCAN single point with electric field gradients (4 atoms, 7,056 k-points): 21 s on 4 vCPUs (Intel Xeon).", "r²SCAN single point (4 atoms, 3,630 k-points): 18 s on 4 vCPUs (Intel Xeon).", "Together these used 7.1 vCPU-minutes."]}}